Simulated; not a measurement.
{"title": "Si (adatom) + In (top layer) → Si (top layer) + In (adatom), on InN(10-10), with its path", "sort": "an adatom's exchange into the top layer", "process": "epitaxy on InN from the vapour, or its doping, pretreatment or contamination", "equation": "Si (adatom) + In (top layer) → Si (top layer) + In (adatom)", "surface": "InN(10-10): the unreconstructed m-plane. It is clean. Before the step it holds one adatom, in the lowest place that was found outside the top layer. The displaced atom ends wherever the lowest path that was found leaves it, which needn't be its own lowest place.", "series": [{"series": "an adatom's exchange into the top layer, as the crystal changes (dopant: Si; its sublattice: cation sites; face: (10-10); cover: none)", "what_changes": "the crystal", "here": "InN"}, {"series": "an adatom's exchange into the top layer, as the dopant changes (its sublattice: cation sites; crystal: InN; face: (10-10); cover: none)", "what_changes": "the dopant", "here": "Si"}, {"series": "an adatom's exchange into the top layer, as the face changes (dopant: Si; its sublattice: cation sites; crystal: InN; cover: none)", "what_changes": "the face", "here": "(10-10)"}], "method": {"slab": "The slab has 6 atomic layers, and was built at the bulk's r²SCAN+rVV10 lattice constants. Its lowest two layers are held, as is the underside's ending of H. The top's reconstruction and cover were chosen, and weren't tested against others. For this record DFT relaxed all but the 48 held atoms of the slab's 113 (In₄₈SiN₄₈H₁₆), in a periodic cell of 14.15 by 11.41 Å at 90° (1.61 nm²) that is 22.5 Å high.", "dft": "Plane-wave PAW DFT in our DFT code, with a cutoff of 510 eV (around which the plane waves fade out), a 2×2 mesh of k-points shifted from Γ by 0.5 and 0.5 of a step, Gaussian smearing of 0.02 eV and a dipole correction. Structures were converged on r²SCAN+rVV10's own forces, to 0.03 eV/Å unless a doubt says otherwise, by our optimiser, in which a learned potential only chooses the next point. Each energy is then a single point with a search for lower electronic states, magnetic ones included. The values in HSE06-D3(BJ), rev-vdW-DF2 and RPBE are such single points on r²SCAN+rVV10's structures, and not those methods' own minima or saddles. RPBE has no dispersion term, so can put a state that dispersion binds, as it does a large adsorbed molecule, far too high.", "search": "Paths were searched with the potential PET-MAD (PET-MAD-S 1.6, learned from r²SCAN without spin), with D3(BJ) added. It relaxed 32 chains of images to 8 given ends, and found 26 paths, repeats included. 5 of the lowest paths were then tried in DFT. The record gives one that runs downhill from the gas if there is one, and otherwise the lowest, preferring those without side reactions. Each saddle has a negative curvature in DFT, and was followed down on both sides. A lower path, or another reaction altogether, may exist.", "zero_point_terms": "They are harmonic, from the vibrations of 7 atoms at and around the reacting bonds, with all the others held. Each is for r²SCAN+rVV10's own states, and needn't suit a method whose value is between others.", "warnings": "The optimiser's points go through the program's interface for dynamics, which can warn of a trajectory's energy whenever the search jumps to an unrelated structure. A real change of electronic state at a given structure shows against its single point, and is then listed as a doubt."}, "known_errors": ["This sort of step hasn't been checked against measurements. Where 17 of our saddles' energies from the gas were set against experiments, mostly for small molecules on silicon and metals, r²SCAN+rVV10 was off by 0.38 eV on average (70% of their mean size), and too low in 16. On the same structures the error was 0.30 eV (55%) in rev-vdW-DF2, 0.28 eV (51%) in RPBE.", "In 94 random steps of this kind, a second search with two to four times the tries found a path more than 0.1 eV lower, or one with no barrier, in 6, where barriers averaged 1.0 eV. Six slower ones hadn't ended, and neither search can find a mechanism that wasn't among its routes.", "On our structures, mostly of non-metals, VASP's single points repeated 133 of r²SCAN+rVV10's barriers to 0.008 eV on average (1% of their mean size), and 159 reaction energies to 0.012 eV (1%). A finer k-mesh moved such values by under 0.01 eV on average (under 1%), and by 0.17 eV at most.", "Energies are electronic ones, extrapolated to no smearing, with no zero-point, thermal or entropy terms and no spin–orbit coupling. They hold for this slab and coverage, and the slab's size wasn't varied for this case."], "doubts": ["Some of these results are doubtful; see the notes after them."], "reacting_bonds": {"site_and_mechanism": "the Si adatom takes a top In atom's place, and pushes it out onto the surface"}, "outcome": "5 saddles were found on the path.", "values": [{"quantity": "barrier", "definition": "The energy of saddle 5 less that of intermediate 4. It's the path's largest rise from a minimum to a later saddle.", "eV": {"r²SCAN+rVV10": 0.91, "HSE06-D3(BJ)": 1.0, "rev-vdW-DF2": 0.9, "RPBE": 0.89}, "agreement": "The slab's 3 methods with dispersion span 0.10 eV, or 11% of r²SCAN+rVV10's value.", "zero_point_term_to_add_eV": {"r²SCAN+rVV10": -0.03}}, {"quantity": "reverse barrier", "definition": "The energy of saddle 5 less that of the path's end. It's the largest such rise on the way back from the path's end.", "eV": {"r²SCAN+rVV10": 3.15, "HSE06-D3(BJ)": 3.18, "rev-vdW-DF2": 3.28, "RPBE": 3.31}, "agreement": "The slab's 3 methods with dispersion span 0.13 eV, or 4% of r²SCAN+rVV10's value.", "zero_point_term_to_add_eV": {"r²SCAN+rVV10": -0.07}}, {"quantity": "reaction energy", "definition": "The energy of the path's end less that of the surface before the step. It's negative where the step releases energy. The product is the minimum in which this path ends, and may not be the lowest.", "eV": {"r²SCAN+rVV10": -2.78, "HSE06-D3(BJ)": -2.57, "rev-vdW-DF2": -2.95, "RPBE": -2.93}, "agreement": "The slab's 3 methods with dispersion agree on the sign, and span 0.38 eV, or 14% of r²SCAN+rVV10's value. RPBE, without dispersion, has the same sign as r²SCAN+rVV10.", "zero_point_term_to_add_eV": {"r²SCAN+rVV10": 0.05}}], "rate_constants": {"about": "log₁₀ of rates in s⁻¹ over one saddle at one site, by harmonic transition-state theory. Each takes its method's energies, and r²SCAN+rVV10's quantum vibrations of the atoms that the zero-point terms cover, with those under 50 cm⁻¹ raised to that. The spread is that of the methods with dispersion. It isn't the whole error, since tunnelling, other paths, anharmonic motion and the other atoms' entropy are left out. None is given where a barrier is too low for the theory, or from a molecule that the method binds by under 3kT. They haven't been checked against measurements, and aren't rates of growth or etching.", "tables": [{"of": "From intermediate 4 over saddle 5.", "rates": [{"celsius": 400, "log10_per_second": {"r²SCAN+rVV10": 5.6, "HSE06-D3(BJ)": 5.0, "rev-vdW-DF2": 5.7, "RPBE": 5.8}, "spread_in_decades": 0.7}, {"celsius": 550, "log10_per_second": {"r²SCAN+rVV10": 6.9, "HSE06-D3(BJ)": 6.3, "rev-vdW-DF2": 6.9, "RPBE": 7.0}, "spread_in_decades": 0.6}, {"celsius": 700, "log10_per_second": {"r²SCAN+rVV10": 7.7, "HSE06-D3(BJ)": 7.2, "rev-vdW-DF2": 7.7, "RPBE": 7.8}, "spread_in_decades": 0.5}]}, {"of": "Backwards from the path's end over saddle 5.", "rates": [{"celsius": 400, "log10_per_second": {"r²SCAN+rVV10": -10.1, "HSE06-D3(BJ)": -10.4, "rev-vdW-DF2": -11.1, "RPBE": -11.3}, "spread_in_decades": 1.0}, {"celsius": 550, "log10_per_second": {"r²SCAN+rVV10": -5.8, "HSE06-D3(BJ)": -6.0, "rev-vdW-DF2": -6.7, "RPBE": -6.8}, "spread_in_decades": 0.9}, {"celsius": 700, "log10_per_second": {"r²SCAN+rVV10": -2.9, "HSE06-D3(BJ)": -3.1, "rev-vdW-DF2": -3.6, "RPBE": -3.7}, "spread_in_decades": 0.7}]}]}, "notes": ["HSE06-D3(BJ)'s values are less sure, since the program warned of saddle 2, intermediate 2, saddle 3, saddle 4 and the path's end (gap may close)."], "states": {"about": "All of these are r²SCAN+rVV10's, unless a key names another method. An atom's number is its place in the cell, and a bonded neighbour is any atom within about 1.3 times the sum of the covalent radii, which at a saddle can be a mere contact. Energies count from the surface before the step, with any arriving gas far away. An imaginary wavenumber is from DFT's curvature along a direction that the optimiser's model gave, so its size is a lower limit. Atoms' moments are Hirshfeld's. A slab's gap and edges are those of the whole thin slab at its k-points, surface states and underside included, so they aren't the material's own. Those points omit Γ, so they can overstate even the slab's gap, and serve only to compare states. The dipole is the whole cell's, and is positive where its positive end is on top.", "in_order": [{"state": "the surface before the step", "is": "a minimum", "energy_eV": 0.0, "bonded_neighbours_Å": {"Si113": "N6 1.64, In2 2.85", "In1": "N5 2.05, N22 2.10, N21 2.13"}, "bader_charges_e": {"Si113": 1.16, "In1": 1.42}, "gap_eV": {"r²SCAN+rVV10": 0.69, "HSE06-D3(BJ)": 1.05}, "band_edges_from_the_vacuum_eV": {"r²SCAN+rVV10": {"highest_filled": -4.82, "lowest_empty": -4.13}, "HSE06-D3(BJ)": {"highest_filled": -4.91, "lowest_empty": -3.86}}, "dipole_e_Å": 0.54}, {"state": "the path's start", "is": "a minimum", "energy_eV": 0.0}, {"state": "saddle 1", "is": "a saddle", "energy_eV": 0.24, "imaginary_wavenumber_per_cm": 123, "bonded_neighbours_Å": {"Si113": "N6 1.67, In26 2.81, In2 2.98", "In1": "N22 2.09, N5 2.10, N21 2.12"}, "bader_charges_e": {"Si113": 1.24, "In1": 1.43}, "gap_eV": {"r²SCAN+rVV10": 0.51, "HSE06-D3(BJ)": 0.8}, "dipole_e_Å": 0.46}, {"state": "intermediate 1", "is": "a minimum", "energy_eV": 0.02, "other_bonds_since_the_reactants": "In2–N6 and N5–Si113 formed"}, {"state": "saddle 2", "is": "a saddle", "energy_eV": 0.15, "imaginary_wavenumber_per_cm": 52, "bonded_neighbours_Å": {"Si113": "N5 1.70, N6 1.73, In1 2.63, In26 2.75", "In1": "N21 2.09, N22 2.13, N5 2.56, Si113 2.63"}, "bader_charges_e": {"Si113": 1.68, "In1": 1.27}, "gap_eV": {"r²SCAN+rVV10": 0.27, "HSE06-D3(BJ)": 0.36}, "dipole_e_Å": 0.67, "other_bonds_since_the_reactants": "In2–N6 and N5–Si113 formed, and In1–N5 and N6–In27 parted"}, {"state": "intermediate 2", "is": "a minimum", "energy_eV": -0.1, "bonded_neighbours_Å": {"Si113": "N5 1.65, N6 1.71, In1 2.59, In26 2.70", "In1": "N21 2.16, N22 2.20, N13 2.28, Si113 2.59"}, "bader_charges_e": {"Si113": 1.88, "In1": 1.21}, "gap_eV": {"r²SCAN+rVV10": 0.41, "HSE06-D3(BJ)": 0.49}, "dipole_e_Å": 0.75, "other_bonds_since_the_reactants": "In1–N13, In1–Si113, In2–N6 and N5–Si113 formed, and In1–N5 and N6–In27 parted"}, {"state": "saddle 3", "is": "a saddle", "energy_eV": 0.13, "imaginary_wavenumber_per_cm": 135, "bonded_neighbours_Å": {"Si113": "N5 1.65, N6 1.72, In1 2.51, In26 2.66", "In1": "N21 2.20, N13 2.20, N22 2.36, Si113 2.51"}, "bader_charges_e": {"Si113": 2.1, "In1": 1.07}, "gap_eV": {"r²SCAN+rVV10": 0.41, "HSE06-D3(BJ)": 0.49}, "dipole_e_Å": 0.72, "other_bonds_since_the_reactants": "In1–N13, In1–Si113, In2–N6 and N5–Si113 formed, and In1–N5 and N6–In27 parted"}, {"state": "intermediate 3", "is": "a minimum", "energy_eV": -0.3, "bonded_neighbours_Å": {"Si113": "N5 1.66, N6 1.72, N22 1.76, In26 2.61, In1 2.69, In2 2.74", "In1": "N13 2.30, N21 2.30, N22 2.62, Si113 2.69"}, "bader_charges_e": {"Si113": 2.72, "In1": 0.77}, "gap_eV": {"r²SCAN+rVV10": 0.6, "HSE06-D3(BJ)": 0.83}, "dipole_e_Å": 0.54, "other_bonds_since_the_reactants": "In1–N13, In2–N6, In2–N14, N5–Si113 and N22–Si113 formed, and In1–N5, In1–N22 and N6–In27 parted"}, {"state": "saddle 4", "is": "a saddle", "energy_eV": -0.24, "imaginary_wavenumber_per_cm": 97, "bonded_neighbours_Å": {"Si113": "N5 1.66, N22 1.72, N6 1.73, In26 2.55, In2 2.73, In1 2.99", "In1": "N21 2.33, N13 2.41, Si113 2.99"}, "bader_charges_e": {"Si113": 2.85, "In1": 0.7}, "moments_muB": {"cell": 0.0, "In10": 0.24, "In2": -0.17}, "gap_eV": {"r²SCAN+rVV10": 0.43, "HSE06-D3(BJ)": 0.6}, "dipole_e_Å": 0.59, "other_bonds_since_the_reactants": "In1–N13, In1–Si113, In2–N6, In2–N14, N5–Si113, N22–Si113 and In26–Si113 formed, and In1–N5 and In1–N22 parted"}, {"state": "intermediate 4", "is": "a minimum", "energy_eV": -0.54, "bonded_neighbours_Å": {"Si113": "N22 1.69, N5 1.69, N6 1.69, In26 2.52, In1 3.00, In2 3.00", "In1": "N21 2.30, N13 2.54, Si113 3.00"}, "bader_charges_e": {"Si113": 2.9, "In1": 0.71}, "gap_eV": {"r²SCAN+rVV10": 0.66, "HSE06-D3(BJ)": 1.03}, "dipole_e_Å": 0.46, "other_bonds_since_the_reactants": "In1–N13, In1–Si113, N5–Si113, N22–Si113 and In26–Si113 formed, and In1–N5, In1–N22 and In2–N22 parted"}, {"state": "saddle 5", "is": "a saddle", "energy_eV": 0.37, "imaginary_wavenumber_per_cm": 186, "bonded_neighbours_Å": {"Si113": "N5 1.66, N22 1.73, In2 2.64, In26 2.74, In1 2.83", "In1": "N13 2.35, N21 2.40, Si113 2.83"}, "bader_charges_e": {"Si113": 2.09, "In1": 0.69}, "moments_muB": {"cell": 0.0, "In2": -0.24, "Si113": 0.17, "In1": 0.13}, "gap_eV": {"r²SCAN+rVV10": 0.36, "HSE06-D3(BJ)": 0.61}, "dipole_e_Å": 0.6, "other_bonds_since_the_reactants": "In1–N13, In1–Si113, In2–N6, N5–Si113 and N22–Si113 formed, and In1–N5, In1–N22 and N6–Si113 parted"}, {"state": "the path's end", "is": "a minimum", "energy_eV": -2.78, "bonded_neighbours_Å": {"Si113": "N5 1.64, N22 1.72, N21 1.73", "In1": "N16 2.43, N13 2.43"}, "bader_charges_e": {"Si113": 2.92, "In1": 0.61}, "gap_eV": {"r²SCAN+rVV10": 0.6, "HSE06-D3(BJ)": 0.69}, "dipole_e_Å": 0.75, "other_bonds_since_the_reactants": "In1–N13, In1–N16, In2–N6, N5–Si113, N21–Si113 and N22–Si113 formed, and In1–N5, In1–N21, In1–N22, In2–Si113 and N6–Si113 parted"}]}, "structures": {"about": "Positions in Å of the reacting groups and the atoms that hold them, with the vacuum along +z. The slab is periodic in its plane, so two bonded atoms may be printed a cell apart. The minima and saddles are r²SCAN+rVV10's.", "the path's start": "In1 1.82 2.97 14.55; In2 5.31 2.28 15.21; N5 1.80 5.00 14.84; N6 5.31 5.40 14.96; N13 1.76 -0.68 14.83; N16 -1.77 -0.69 14.82; N21 0.01 2.13 13.80; N22 3.59 2.12 13.80; In26 3.50 5.70 13.83; Si113 5.34 4.82 16.50", "saddle 1": "In1 1.86 2.94 14.54; In2 5.28 2.39 15.25; N5 2.02 5.00 14.93; N6 5.11 5.32 14.92; N13 1.77 -0.63 14.83; N16 -1.76 -0.70 14.81; N21 0.03 2.16 13.81; N22 3.61 2.12 13.76; In26 3.48 5.78 13.56; Si113 4.07 4.95 16.18", "saddle 2": "In1 1.77 2.43 14.82; In2 5.26 2.89 14.64; N5 1.86 4.99 14.86; N6 4.57 4.75 15.33; N13 1.77 -0.50 14.79; N16 -1.79 -0.72 14.85; N21 -0.03 2.11 13.81; N22 3.56 2.07 13.71; In26 3.52 5.79 13.66; Si113 3.00 4.43 15.99", "saddle 3": "In1 1.61 1.68 15.25; In2 5.32 2.72 14.65; N5 1.85 5.09 14.70; N6 4.42 4.45 15.38; N13 1.71 -0.45 14.72; N16 -1.81 -0.77 14.88; N21 -0.04 2.01 13.84; N22 3.43 2.16 13.82; In26 3.61 5.88 13.76; Si113 2.79 3.89 15.33", "saddle 4": "In1 1.44 1.76 15.67; In2 5.49 2.16 14.91; N5 2.11 4.93 14.54; N6 4.92 4.48 14.67; N13 1.68 -0.47 14.78; N16 -1.78 -0.84 14.82; N21 0.01 2.06 13.86; N22 3.44 2.26 13.86; In26 3.66 6.14 13.62; Si113 3.33 3.81 14.59", "saddle 5": "In1 1.24 1.55 15.85; In2 5.50 2.68 15.01; N5 2.01 4.82 14.57; N6 5.05 4.76 14.75; N13 1.68 -0.49 14.78; N16 -1.78 -0.82 14.82; N21 0.00 2.03 13.86; N22 3.55 2.30 13.79; In26 3.63 5.89 13.65; Si113 3.01 3.53 14.89", "the path's end": "In1 -0.02 -0.33 16.70; In2 5.23 2.95 14.61; N5 1.76 4.60 14.47; N6 5.27 4.98 14.83; N13 1.63 -0.69 14.95; N16 -1.60 -0.66 14.89; N21 0.27 2.20 13.81; N22 3.25 2.18 13.84; In26 3.55 5.62 13.84; Si113 1.77 2.99 14.17"}, "notes_on_the_results": {"doubts": ["In at least one state a carrier lies partly on the slab's held underside, so the energies may differ from a thick crystal's.", "The program warned of the electronic state or energy of intermediate 1 (unconfirmed state).", "The program warned of the electronic state or energy of saddle 5 (unconfirmed state)."]}, "run_times": ["relaxations with the learned potential PET-MAD and D3(BJ), 5 runs (113 atoms): 114 to 150 s each on 8 vCPUs (AMD EPYC).", "r²SCAN+rVV10 relaxation in our DFT code, with the learned potential PET-MAD choosing the steps, 5 runs (113 atoms): 94 to 177 s each on 16 vCPUs (AMD EPYC, Intel Xeon).", "r²SCAN+rVV10 single point in our DFT code, with a search for lower electronic states, 28 runs (113 atoms): 219 to 1,518 s each on 16 vCPUs (AMD EPYC, Intel Xeon).", "search for the step's paths with the learned potential PET-MAD and D3(BJ) (113 atoms): 7,813 s on 16 vCPUs (AMD EPYC).", "r²SCAN+rVV10 search for saddles and their ends in our DFT code, with the learned potential PET-MAD choosing the steps, 2 runs (113 atoms): 7,687 to 11,623 s each on 16 vCPUs (AMD EPYC).", "rev-vdW-DF2 single point in our DFT code, with a search for lower electronic states (113 atoms): 428 s on 16 vCPUs (AMD EPYC).", "RPBE single point in our DFT code, with a search for lower electronic states (113 atoms): 186 s on 16 vCPUs (Intel Xeon).", "HSE06-D3(BJ) single point in our DFT code, with a search for lower electronic states (113 atoms): 2,392 s on 16 vCPUs (Intel Xeon).", "rev-vdW-DF2 single points on 9 structures in our DFT code, with a search for lower electronic states (113 atoms): 3,965 s on 16 vCPUs (Intel Xeon).", "RPBE single points on 9 structures in our DFT code, with a search for lower electronic states (113 atoms): 1,510 s on 16 vCPUs (AMD EPYC).", "HSE06-D3(BJ) single points on 9 structures in our DFT code, with a search for lower electronic states (113 atoms): 8,711 s on 32 vCPUs (Intel Xeon).", "r²SCAN+rVV10 force constants by finite differences in our DFT code, 10 runs (113 atoms): 675 to 3,888 s each on 16 vCPUs (AMD EPYC, Intel Xeon)."]}